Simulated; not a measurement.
{"formula": "AgSb2Se4", "space_group": "C2/m", "property": "plasma frequency and Fermi velocity", "method": {"name": "r²SCAN+rVV10", "program": "The DFT code and BoltzTraP2 26.3.1", "known_error": "In our tests on 28 metals, its plasma frequencies missed the measured ones by 13% in the median and were mostly too high, most of all in the magnets Fe and FeSn, at 1.7 and 2.6 times the measured."}, "notes": ["BoltzTraP2 interpolated the bands from 2576 irreducible k-points. The sums over the Fermi surface are at 300 K, without spin–orbit coupling. The plasma frequency is Drude's, unscreened. All electrons are taken to have one mean free path λ, which isn't calculated. Correlations that make electrons heavier are left out."], "values": {"plasma_frequency_eV": 2.84, "rms_fermi_velocity_1e5_m_per_s": 4.74, "resistivity_times_mean_free_path_1e-16_ohm_m2": 31.0, "lowest_plasma_frequency_eV": 2.16, "highest_plasma_frequency_eV": 3.21, "resistivity_times_mean_free_path_along_best_axis_1e-16_ohm_m2": 25.3, "resistivity_times_mean_free_path_along_worst_axis_1e-16_ohm_m2": 51.3}, "structure": {"cell": {"a": 14.802, "b": 3.938, "c": 6.773, "beta": 114.29}, "sites": [["Ag", "2a", 0, 0, 0], ["Sb", "4i", 0.2596, 0, 0.2636], ["Se", "4i", 0.1234, 0, 0.4663], ["Se", "4i", 0.3781, 0, 0.028]], "relaxed_in": "r²SCAN+rVV10", "starting_structure": "a calculated one from the Alexandria database"}, "ground_state": {"method": "r²SCAN+rVV10", "program": "dft", "energy_above_hull_meV_per_atom": 35, "magnetic_order": "none"}, "notes_on_the_results": {"notes": ["The plasma frequency is 3.21 eV at 16° from [10−1], 3.04 along b and 2.16 at 27° from [101], with a root mean square of 2.84. On their own k-mesh, these sums have 0.35 states per eV and atom at the Fermi level.", "The resistivity times λ is 25.3 × 10⁻¹⁶ Ω m² at 18° from [10−1], 26.6 along b and 51.3 at 25° from [101], with a harmonic mean of 31.0."]}, "run_times": {"this_property": ["r²SCAN+rVV10 single point with band energies, 8 runs (7 atoms, 240 k-points): from 10 s (bands at 121 k-points) to 27 s (bands at 1,288 k-points) on 16 vCPUs (AMD EPYC), summing to 2.4 min.", "BoltzTraP2, band interpolation and Boltzmann transport, 4 runs (7 atoms, 3 bands): from 4 s (121 irreducible k-points) to 41 s (2,576 irreducible k-points) on 4 vCPUs (AMD EPYC), summing to 55 s.", "Together these used 42 vCPU-minutes."]}}